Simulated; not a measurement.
{"formula": "VMo2Ge", "space_group": "P4_2/mmc", "property": "magnetic ground state among collinear orders", "method": {"name": "r²SCAN", "program": "dft", "known_error": "On metals of V to Ni other than oxides and halides in our tests, it told rightly whether a magnet has a net moment or is an antiferromagnet in 82 of 96, made strong magnets' net moments 14% too large on average, and gave moments to 13 of 22 that have no magnetic order. Its competing phases and elements may have used any of our builds. Put on one zero, their energies agreed within 0.13 meV per atom in nine of ten, but about one magnetic run in fifty ended in another state."}, "notes": ["The moments are spins alone, and a site's is that within a sphere whose radius is about 0.4 of its atom's shortest bond.", "Plain r²SCAN's moments in the antiferromagnetic metals that we tested were about right where the measured ones are large, but 1 to 2 μB too high where those are about 2 μB or less. Plain r²SCAN also gives moments, small or large, to many metals that have no magnetic order."], "caution": "Some of these results are doubtful; see the notes after them.", "structure": {"cell": {"a": 4.91, "c": 4.806}, "sites": [["V", "2e", 0, 0, 0.25], ["Mo", "4k", 0.2489, 0.5, 0.5], ["Ge", "2c", 0, 0.5, 0]], "relaxed_in": "r²SCAN", "starting_structure": "a calculated one from the Open Quantum Materials Database"}, "values": {"magnetic_order": "antiferromagnetic", "kind_of_order_is_decided_in_this_method": false, "net_moment_μB_per_formula_unit": 0.0, "site_moments_μB": {"V": [0.46, -0.46]}, "list_of_orders": [{"order": "the ground state's order (spins opposed in all of the V–V pairs at 2.40 Å)", "energy_meV_per_magnetic_atom": -1.4}, {"order": "no moments", "energy_meV_per_magnetic_atom": 0}]}, "ground_state": {"method": "r²SCAN", "program": "dft", "energy_above_hull_meV_per_atom": 25}, "notes_on_the_results": {"notes": ["By their coarse meshes of k-points, the list's energies can be several meV off.", "The magnetic order is undecided, since the lowest states are too close to rank with confidence. The values are for one of them. Spins are opposed in all of the V–V pairs at 2.40 Å. The spins form alternating (112) layers, 2.0 Å apart. Only some starts reach its moments, and DFT often gives such a metal moments that the real one lacks, so this one's may not be real.", "This is the lowest state found from 13 collinear starts. The list's distances and energies, per V, are from rougher runs with fewer k-points, on the structure relaxed from parallel spins. With the two compared states relaxed and with the full k-points, this state lies 2.6 meV per V below the state without moments."]}}